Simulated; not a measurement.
{"step": "CH2N(C)CHC* → CH2NC* + CHC*", "face": "δ-Ni₂Si(100)", "about": "Part of a network of reactions for the thermal atomic layer deposition of Ni2Si on itself. The slab was cut from the crystal at rev-vdW-DF2's lattice (a = 5.016, b = 3.715, c = 7.040 Å), and is 6.9 Å thick, with its lowest 44% of atoms held and Ni outermost. In rev-vdW-DF2 it had the lowest surface energy, by only 1 to 3%, of 57 endings of 9 low-index faces that aren't polar, each in its smallest cell, at chemical potentials midway between those of the film's equilibria with its two neighbouring solids. In rev-vdW-DF2's tests of this slab with Cl, CO and an adatom, a finer k-mesh than the energies' moved an energy of adsorption by up to 0.007 eV (0.5%), a wider cell (where the site was the same) by 0.009 eV (0.7%), and more held layers by 0.07 eV (5.0%), where the percentages are of those energies' mean size. The film is taken to be this form of the crystal, though it may grow in another, or be amorphous.", "method": "Plane-wave PAW DFT in our DFT code. rev-vdW-DF2 made the structures and vibrations, from starts that learned potentials proposed, and r²SCAN+rVV10, optB88-vdW and RPBE are single points on those structures. optB88-vdW is close kin to rev-vdW-DF2, so their agreement shows little, and RPBE has no dispersion, so it binds large fragments too weakly. A star marks what is adsorbed. Each fragment is alone in its cell on a clean face, where a film that grows is crowded and rough. Energies are electronic, with no zero-point energy unless they say so. The slab is Ni48Si24, with its lowest 32 atoms held, in a cell of 1.05 nm² by 22.5 Å, with a dipole correction. Its k-mesh is 2×2 shifted for structures and 3×3 for energies, which are extrapolated from a Gaussian smearing of 0.2 eV. Each energy had a search for lower electronic states. rev-vdW-DF2's also tested for a magnet, and the other methods have spin only where it found one. Wavenumbers are with the slab held still, so by the reduced mass the stretch of a bond to one of its atoms is too low, by up to about half where that atom is much the lighter. Reactants and products are each at their lowest found, and apart, from runs that aren't among those timed here. Atoms count as bonded within 1.22 times the sum of their covalent radii plus 0.1 Å, and hollows of different stacking aren't told apart.", "search": "The learned potential PET-MAD began 18 scans and 40 guesses with the bonds half made, and refined the lowest, which it also tried at 24 other places. Another learned potential climbed from 32 copies of the lowest tops. DFT tried 2 of the lowest paths, and a lower one may exist. Moves between sites and conformers are taken to be faster than the step. One calculator jumped between all these structures, which is the likely cause of any warning on its trajectory's energy.", "known_errors": ["Against 15 barriers of small molecules on Ru, Rh, Ir and NiAl, derived from measurements (three are those of functionals that match molecular beams, one of them RPBE), the mean absolute error was 0.41 eV (46% of the mean size) in rev-vdW-DF2, 0.50 (55%) in r²SCAN+rVV10, 0.35 (39%) in optB88-vdW and 0.16 (18%) in RPBE. On average rev-vdW-DF2 put the 7 from the gas 0.56 eV (77%) too low, the 5 splittings on the surface 0.29 eV (31%) too low and the 3 recombinations 0.28 eV (22%) too high. In rev-vdW-DF2, 29 differences between them of over 0.2 eV (0.87 on average) were 58% off, and 86% had the right sign. So rev-vdW-DF2 missed our pass mark (0.2 eV and 25%, with differences under 50% off and 85% right in sign). RPBE met it. Trends between faces are barely tested. No measured case had a halogen, a precursor or a large ligand, or was on Mo or a silicide.", "A random 162 steps were searched again on PET-MAD alone, about three times as hard and from another seed. In rev-vdW-DF2 its top was over 0.1 eV lower (about 14% of a typical barrier) in 24, and that much higher in 11. Only 10 of the lower ones were converged saddles that lead to the products, and those were at most 0.5 eV lower.", "As a test of the program alone, VASP made r²SCAN+rVV10 single points on the same structures for 1099 steps of smaller fragments without spin. Its barriers differed from our DFT code's by a mean 0.004 eV (0.6% of their mean size), and by at most 0.03."], "outcome": "The top is a saddle that was converged on DFT's forces, with a negative curvature along its mode. DFT relaxations from its two sides gave the structures before and after it. Those could stop at 0.05 eV/Å, so either may be a shelf and no true minimum.", "top_above_the_reactants_eV": {"rev-vdW-DF2": 0.67, "r²SCAN+rVV10": 0.6, "optB88-vdW": 0.7, "RPBE": 0.85, "range": "0.25 eV, 35% of their mean size (0.10 eV without RPBE)"}, "reaction_energy_eV": {"rev-vdW-DF2": -0.5, "r²SCAN+rVV10": -0.64, "optB88-vdW": -0.56, "RPBE": -0.8, "range": "0.30 eV, 48% of their mean size (0.14 eV without RPBE)", "signs": "agree"}, "rates": {"about": "By transition-state theory, at kT/h over the highest in free energy of the top and the two sides, with no tunnelling, diffusion or count of equivalent paths. Where two fragments meet, a constant is per site, and is to be multiplied by both coverages. The adsorbate's atoms vibrate harmonically on a rigid slab, with imaginary modes and those under 50 cm⁻¹ raised to that, which understates the entropy of what is loosely bound.", "°C": [200, 300, 400], "forward": {"rev-vdW-DF2_zero_point_change_to_the_top_eV": -0.1, "rev-vdW-DF2_prefactor_over_the_top_at_300_°C_per_s": "1.0e+13", "log10_rate_constant_per_s": {"rev-vdW-DF2": [6.8, 7.9, 8.8], "r²SCAN+rVV10": [7.5, 8.6, 9.3], "optB88-vdW": [6.5, 7.7, 8.5], "RPBE": [4.9, 6.4, 7.4], "range": [2.6, 2.2, 1.9], "range_without_RPBE": [1.0, 0.9, 0.8]}}, "backward": {"rev-vdW-DF2_zero_point_change_to_the_top_eV": 0.03, "rev-vdW-DF2_prefactor_over_the_top_at_300_°C_per_s": "1.1e+11", "log10_rate_constant_per_s": {"rev-vdW-DF2": [-1.7, 0.5, 2.0], "r²SCAN+rVV10": [-2.4, -0.2, 1.4], "optB88-vdW": [-2.7, -0.4, 1.2], "RPBE": [-6.8, -3.8, -1.7], "range": [5.1, 4.3, 3.7], "range_without_RPBE": [1.0, 0.9, 0.8]}}}, "in_rev-vdW-DF2": {"apart": {"CH2N(C)CHC*": "C to 2 Ni and 1 Si (×2); C to 1 Ni (×2)", "CHC*": "C to 2 Ni; C to 1 Ni", "CH2NC*": "C to 1 Ni (×2)"}, "along_the_path": {"before": {"eV_against_the_top_on_the_structures_mesh": -0.6, "parting_C2–N4_Å": 1.38, "bonded": "C to 3 Ni and 1 Si; C to 2 Ni and 1 Si; C to 1 Ni"}, "top": {"eV_against_the_top_on_the_structures_mesh": 0.0, "parting_C2–N4_Å": 1.98, "bonded": "C to 3 Ni and 1 Si; C to 1 Ni and 1 Si (×2); C to 1 Ni"}, "after": {"eV_against_the_top_on_the_structures_mesh": -1.12, "parting_C2–N4_Å": 3.72, "bonded": "C to 3 Ni and 1 Si; C to 1 Ni and 1 Si; C to 1 Ni (×2)"}}, "at_the_top": {"bonds_to_the_slab_Å": {"C1–Ni(s)": [1.94, 1.95, 2.03], "C1–Si(s)": [1.96], "C2–Si(s)": [1.94], "C2–Ni(s)": [2.26], "C5–Ni(s)": [1.86], "C5–Si(s)": [1.88], "C6–Ni(s)": [2.02]}, "own_bonds_Å": {"C1–C2": 1.44, "C2–H3": 1.1, "N4–C5": 1.27, "N4–C6": 1.44, "C6–H7": 1.1, "C6–H8": 1.1}, "bader_charge_e": -2.44, "bader_charges_e": {"C1": -0.94, "C2": -0.55, "H3": 0.07, "N4": -1.08, "C5": -0.17, "C6": 0.17, "H7": 0.04, "H8": 0.02}, "work_function_eV": {"clean": 4.95, "with_it": 4.73}, "d_band_centre_of_the_bonded_atoms_when_clean_eV": -1.52, "largest_move_of_a_slab_atom_Å": 0.68, "wavenumbers_cm-1": "342i 184 242 307 351 362 414 422 461 528 554 576 619 865 886 1013 1071 1128 1138 1396 1485 2954 3024 3025", "structure_Å": "C1 0.00 0.00 0.00; C2 1.21 0.04 0.77; H3 1.30 -0.46 1.74; N4 1.63 1.86 1.43; C5 1.02 2.77 0.79; C6 3.03 1.84 1.79; H7 3.30 2.77 2.30; H8 3.25 0.96 2.40; Ni(s) 0.42 0.60 -1.89; Si(s) -1.38 -1.39 0.02; Ni(s) 0.85 -1.57 -0.78; Ni(s) -1.63 0.88 -0.57; Si(s) 2.61 0.18 -0.58; Si(s) -0.21 2.69 -0.62; Ni(s) 1.49 4.39 0.01; Ni(s) 4.13 1.79 0.09"}}, "run_times": ["a search for a fragment's poses with the learned potential PET-MAD (80 atoms): 485 s on 16 vCPUs (AMD EPYC).", "a search for a step's saddles with the learned potential PET-MAD (80 atoms): 741 s on 16 vCPUs (AMD EPYC).", "rev-vdW-DF2 search for a saddle and its ends in our DFT code, with the learned potential PET-MAD choosing the steps (80 atoms): 640 s on 16 vCPUs (Intel Xeon).", "rev-vdW-DF2 relaxation of a slab in our DFT code (72 atoms): 23 s on 16 vCPUs (AMD EPYC).", "rev-vdW-DF2 single point on a slab in our DFT code, with a search for lower electronic states, 3 runs (72 to 80 atoms): 21 to 217 s each on 16 vCPUs (AMD EPYC).", "r²SCAN+rVV10 single point on a slab in our DFT code, with a search for lower electronic states, 2 runs (72 to 80 atoms): 89 to 1,306 s each on 16 vCPUs (AMD EPYC, Intel Xeon).", "optB88-vdW single point on a slab in our DFT code, with a search for lower electronic states, 2 runs (72 to 80 atoms): 32 to 152 s each on 16 vCPUs (AMD EPYC, Intel Xeon).", "RPBE single point on a slab in our DFT code, with a search for lower electronic states, 2 runs (72 to 80 atoms): 26 to 36 s each on 16 vCPUs (AMD EPYC).", "searches for saddles and their ends with a learned potential, and not DFT (80 atoms): 22 s on one shared H100.", "rev-vdW-DF2 force constants of an adsorbate by finite differences in our DFT code, 2 runs (80 atoms): 444 to 830 s each on 16 vCPUs (Intel Xeon)."]}